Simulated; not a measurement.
{"formula": "PdAl", "space_group": "Pm-3m", "property": "relaxed structure and ground state", "method": {"name": "revPBE+D3", "program": "dft", "in_general": "The crystal is relaxed with density functional theory in a plane-wave PAW code, using revPBE+D3, with spin. That is revPBE, a GGA functional, with the D3(BJ) correction for dispersion forces. DFT starts from a learned potential's guess (PET-MAD or PET-OMat) where that lies near the starting structure, and from the starting structure too where the guess goes far. A few collinear magnetic orders are tried wherever a moment survives, and the relaxation keeps the starting symmetry unless such an order lowers it. All this is at 0 K, for perfectly ordered crystals, without zero-point energy, spin–orbit coupling or a Hubbard U."}, "values": {"volume_Å3_per_atom": 13.73, "density_g_per_cm3": 8.07, "formation_energy_eV_per_atom": -0.904, "band_gap_eV": 0.0, "magnetic_order": "none"}, "structure": {"cell": {"a": 3.017}, "sites": [["Pd", "1a", 0, 0, 0], ["Al", "1b", 0.5, 0.5, 0.5]], "relaxed_in": "revPBE+D3", "starting_structure": "a calculated one from the Materials Project", "before_relaxation": {"space_group": "Pm-3m", "cell": {"a": 3.051}, "sites": [["Pd", "1a", 0, 0, 0], ["Al", "1b", 0.5, 0.5, 0.5]]}}, "notes_on_the_results": {"notes": ["Relaxed PdAl: space group Pm-3m, 2 atoms in the primitive cell, 13.73 Å³ per atom, 8.07 g/cm³", "Neighbours: Pd has 8 Al at 2.61 Å and 6 Pd at 3.02 Å. Al has 8 Pd at 2.61 Å and 6 Al at 3.02 Å.", "Formation energy: −0.904 eV per atom, from fcc Pd (space group Fm-3m) and fcc Al (space group Fm-3m).", "Magnetism: no moments. No lower state came from starting with parallel spins.", "Band gap (revPBE+D3): none, so it is a metal. The density of states at the Fermi level, averaged over about 0.1 eV, is 0.31 per eV per atom."]}, "run_times": {"this_calculation": ["revPBE+D3 single point, 4 runs (2 atoms): from 3 s (2,048 k-points, light settings) to 6 s (2,048 k-points, spin-polarised, light settings) on 4 vCPUs, summing to 19 s.", "revPBE+D3 relaxation, 2 runs (2 atoms): 5 s (8,788 k-points, 4 steps) and 9 s (3,456 k-points, 5 steps) on 4 vCPUs.", "revPBE+D3 single point with band energies (2 atoms, 1,458 k-points, bands at 248 k-points): 7 s on 4 vCPUs (Intel Xeon).", "s-dftd3, D3 dispersion energies at several volumes (2 atoms): 1 s on 4 vCPUs (AMD EPYC).", "Together these used 2.7 vCPU-minutes."]}}